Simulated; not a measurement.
{"series": "A radical breaks one of a surface atom's bonds (the etchant: Cl; the surface: α-cristobalite SiO₂(101) with 4.9 F per nm²; the site: 1; the atom's end groups at first: F; the atom that the radical attacks: the reacting one; the kind of bond: one to the solid; the earlier steps' gas: HF)", "what_changes": "the number of earlier steps on that atom", "about": "These values are gathered from the members' own records, and the series may have further members that aren't given here. A pair of members is compared in the methods that have both. The methods disagree on it if two put it in opposite orders, each by more than any stated margin, and it's otherwise too close to tell if one is within that margin. Signs are counted likewise. A percentage is null where the mean size is within the margin. Agreement between methods doesn't show that they're right.", "quantities": [{"quantity": "the barrier from the lowest earlier minimum on the surface to the saddle, in eV", "methods_and_checks": ["Plane-wave PAW DFT on slabs in the DFT code, with no zero-point terms. A learned potential proposed the structures, r²SCAN+rVV10 converged them, and any other method is a single point on those. For five abstractions of H from silanes and germane by H or Br atoms in the gas, whose measured activation energies are 0.03 to 0.22 eV, r²SCAN+rVV10 and HSE06-D3(BJ) gave no barrier, and CCSD(T) on r²SCAN+rVV10's paths was 67% too low, so all missed our mark. The highest step of one atom's removal didn't predict the measured activation energies of eight whole etches of Si and SiO₂, and missed our mark. Three of those, all by halogens or their atoms, had a stage for which no path to a stable product was found, and the other five were off by 0.8 eV on average (about 80%). RPBE has no dispersion term, so can put a state that dispersion binds, as it does a large adsorbed molecule, far too high. The methods' agreement is therefore also counted without it. A value “on a cluster” is a hybrid's on the slab, corrected to the named method on a cluster that is cut from it, and so isn't independent of that hybrid's."], "members": [{"member": "1, (*O)₂SiF₂, bond to *O (a back bond)", "note": "Its own record lists a doubt.", "r²SCAN+rVV10": 1.46, "CCSD(T) on a cluster": 2.06, "HSE06-D3(BJ)": 1.66, "rev-vdW-DF2": 1.27, "RPBE": 1.11, "ωB97M-V on a cluster": 1.8}, {"member": "2, (*O)SiF₃, bond to *O (a back bond)", "note": "Its own record lists a doubt.", "r²SCAN+rVV10": 1.47, "CCSD(T) on a cluster": 2.05, "HSE06-D3(BJ)": 1.66, "rev-vdW-DF2": 1.25, "RPBE": 0.87, "ωB97M-V on a cluster": 1.77}], "agreement": {"margin": 0.03, "all methods but CCSD(T) on a cluster and RPBE and ωB97M-V on a cluster": {"on_each_member's_sign": {"agree": 2, "disagree": 0}, "on_each_pair's_order": {"agree": 0, "disagree": 0, "too_close_to_tell": 1}}, "all methods": {"on_each_member's_sign": {"agree": 2, "disagree": 0}, "on_each_pair's_order": {"agree": 0, "disagree": 0, "too_close_to_tell": 1}}, "HSE06-D3(BJ) against r²SCAN+rVV10": {"on_each_member's_sign": {"agree": 2, "disagree": 0}, "on_each_pair's_order": {"agree": 0, "disagree": 0, "too_close_to_tell": 1}, "mean_difference": 0.195, "mean_absolute_difference_as_percent_of_the_mean_size": 13.3, "mean_absolute_difference_in_changes_between_members_as_percent_of_their_mean_size": null}, "rev-vdW-DF2 against r²SCAN+rVV10": {"on_each_member's_sign": {"agree": 2, "disagree": 0}, "on_each_pair's_order": {"agree": 0, "disagree": 0, "too_close_to_tell": 1}, "mean_difference": -0.205, "mean_absolute_difference_as_percent_of_the_mean_size": 14.0, "mean_absolute_difference_in_changes_between_members_as_percent_of_their_mean_size": null}, "CCSD(T) on a cluster against r²SCAN+rVV10": {"on_each_member's_sign": {"agree": 2, "disagree": 0}, "on_each_pair's_order": {"agree": 0, "disagree": 0, "too_close_to_tell": 1}, "mean_difference": 0.59, "mean_absolute_difference_as_percent_of_the_mean_size": 40.3, "mean_absolute_difference_in_changes_between_members_as_percent_of_their_mean_size": null}, "RPBE against r²SCAN+rVV10": {"on_each_member's_sign": {"agree": 2, "disagree": 0}, "on_each_pair's_order": {"agree": 0, "disagree": 0, "too_close_to_tell": 1}, "mean_difference": -0.475, "mean_absolute_difference_as_percent_of_the_mean_size": 32.4, "mean_absolute_difference_in_changes_between_members_as_percent_of_their_mean_size": null}, "ωB97M-V on a cluster against r²SCAN+rVV10": {"on_each_member's_sign": {"agree": 2, "disagree": 0}, "on_each_pair's_order": {"agree": 0, "disagree": 0, "too_close_to_tell": 1}, "mean_difference": 0.32, "mean_absolute_difference_as_percent_of_the_mean_size": 21.8, "mean_absolute_difference_in_changes_between_members_as_percent_of_their_mean_size": null}}}, {"quantity": "the largest rise on the whole way from the reactants to the products, any desorption included, in eV", "methods_and_checks": ["Plane-wave PAW DFT on slabs in the DFT code, with no zero-point terms. A learned potential proposed the structures, r²SCAN+rVV10 converged them, and any other method is a single point on those. For five abstractions of H from silanes and germane by H or Br atoms in the gas, whose measured activation energies are 0.03 to 0.22 eV, r²SCAN+rVV10 and HSE06-D3(BJ) gave no barrier, and CCSD(T) on r²SCAN+rVV10's paths was 67% too low, so all missed our mark. The highest step of one atom's removal didn't predict the measured activation energies of eight whole etches of Si and SiO₂, and missed our mark. Three of those, all by halogens or their atoms, had a stage for which no path to a stable product was found, and the other five were off by 0.8 eV on average (about 80%). RPBE has no dispersion term, so can put a state that dispersion binds, as it does a large adsorbed molecule, far too high. The methods' agreement is therefore also counted without it. A value “on a cluster” is a hybrid's on the slab, corrected to the named method on a cluster that is cut from it, and so isn't independent of that hybrid's."], "members": [{"member": "1, (*O)₂SiF₂, bond to *O (a back bond)", "note": "Its own record lists a doubt.", "r²SCAN+rVV10": 1.46, "CCSD(T) on a cluster": 2.06, "HSE06-D3(BJ)": 1.66, "rev-vdW-DF2": 1.27, "RPBE": 1.24, "ωB97M-V on a cluster": 1.8}, {"member": "2, (*O)SiF₃, bond to *O (a back bond)", "note": "Its own record lists a doubt.", "r²SCAN+rVV10": 1.6, "CCSD(T) on a cluster": 2.05, "HSE06-D3(BJ)": 1.66, "rev-vdW-DF2": 1.41, "RPBE": 1.13, "ωB97M-V on a cluster": 1.77}], "agreement": {"margin": 0.03, "all methods but CCSD(T) on a cluster and RPBE and ωB97M-V on a cluster": {"on_each_member's_sign": {"agree": 2, "disagree": 0}, "on_each_pair's_order": {"agree": 0, "disagree": 0, "too_close_to_tell": 1}}, "all methods": {"on_each_member's_sign": {"agree": 2, "disagree": 0}, "on_each_pair's_order": {"agree": 0, "disagree": 1}}, "HSE06-D3(BJ) against r²SCAN+rVV10": {"on_each_member's_sign": {"agree": 2, "disagree": 0}, "on_each_pair's_order": {"agree": 0, "disagree": 0, "too_close_to_tell": 1}, "mean_difference": 0.13, "mean_absolute_difference_as_percent_of_the_mean_size": 8.5, "mean_absolute_difference_in_changes_between_members_as_percent_of_their_mean_size": 100.0}, "rev-vdW-DF2 against r²SCAN+rVV10": {"on_each_member's_sign": {"agree": 2, "disagree": 0}, "on_each_pair's_order": {"agree": 1, "disagree": 0}, "mean_difference": -0.19, "mean_absolute_difference_as_percent_of_the_mean_size": 12.4, "mean_absolute_difference_in_changes_between_members_as_percent_of_their_mean_size": 0.0}, "CCSD(T) on a cluster against r²SCAN+rVV10": {"on_each_member's_sign": {"agree": 2, "disagree": 0}, "on_each_pair's_order": {"agree": 0, "disagree": 0, "too_close_to_tell": 1}, "mean_difference": 0.525, "mean_absolute_difference_as_percent_of_the_mean_size": 34.3, "mean_absolute_difference_in_changes_between_members_as_percent_of_their_mean_size": 107.1}, "RPBE against r²SCAN+rVV10": {"on_each_member's_sign": {"agree": 2, "disagree": 0}, "on_each_pair's_order": {"agree": 0, "disagree": 1}, "mean_difference": -0.345, "mean_absolute_difference_as_percent_of_the_mean_size": 22.5, "mean_absolute_difference_in_changes_between_members_as_percent_of_their_mean_size": 178.6}, "ωB97M-V on a cluster against r²SCAN+rVV10": {"on_each_member's_sign": {"agree": 2, "disagree": 0}, "on_each_pair's_order": {"agree": 0, "disagree": 0, "too_close_to_tell": 1}, "mean_difference": 0.255, "mean_absolute_difference_as_percent_of_the_mean_size": 16.7, "mean_absolute_difference_in_changes_between_members_as_percent_of_their_mean_size": 121.4}}}, {"quantity": "the saddle's energy from the gas, in eV", "methods_and_checks": ["Plane-wave PAW DFT on slabs in the DFT code, with no zero-point terms. A learned potential proposed the structures, r²SCAN+rVV10 converged them, and any other method is a single point on those. For five abstractions of H from silanes and germane by H or Br atoms in the gas, whose measured activation energies are 0.03 to 0.22 eV, r²SCAN+rVV10 and HSE06-D3(BJ) gave no barrier, and CCSD(T) on r²SCAN+rVV10's paths was 67% too low, so all missed our mark. The highest step of one atom's removal didn't predict the measured activation energies of eight whole etches of Si and SiO₂, and missed our mark. Three of those, all by halogens or their atoms, had a stage for which no path to a stable product was found, and the other five were off by 0.8 eV on average (about 80%). RPBE has no dispersion term, so can put a state that dispersion binds, as it does a large adsorbed molecule, far too high. The methods' agreement is therefore also counted without it. A value “on a cluster” is a hybrid's on the slab, corrected to the named method on a cluster that is cut from it, and so isn't independent of that hybrid's."], "members": [{"member": "1, (*O)₂SiF₂, bond to *O (a back bond)", "note": "Its own record lists a doubt.", "r²SCAN+rVV10": 1.22, "CCSD(T) on a cluster": 1.94, "HSE06-D3(BJ)": 1.49, "rev-vdW-DF2": 1.05, "RPBE": 1.24, "ωB97M-V on a cluster": 1.64}, {"member": "2, (*O)SiF₃, bond to *O (a back bond)", "note": "Its own record lists a doubt.", "r²SCAN+rVV10": 1.12, "CCSD(T) on a cluster": 1.89, "HSE06-D3(BJ)": 1.49, "rev-vdW-DF2": 0.93, "RPBE": 1.13, "ωB97M-V on a cluster": 1.59}], "agreement": {"margin": 0.03, "all methods but CCSD(T) on a cluster and RPBE and ωB97M-V on a cluster": {"on_each_member's_sign": {"agree": 2, "disagree": 0}, "on_each_pair's_order": {"agree": 0, "disagree": 0, "too_close_to_tell": 1}}, "all methods": {"on_each_member's_sign": {"agree": 2, "disagree": 0}, "on_each_pair's_order": {"agree": 0, "disagree": 0, "too_close_to_tell": 1}}, "HSE06-D3(BJ) against r²SCAN+rVV10": {"on_each_member's_sign": {"agree": 2, "disagree": 0}, "on_each_pair's_order": {"agree": 0, "disagree": 0, "too_close_to_tell": 1}, "mean_difference": 0.32, "mean_absolute_difference_as_percent_of_the_mean_size": 27.4, "mean_absolute_difference_in_changes_between_members_as_percent_of_their_mean_size": 100.0}, "rev-vdW-DF2 against r²SCAN+rVV10": {"on_each_member's_sign": {"agree": 2, "disagree": 0}, "on_each_pair's_order": {"agree": 1, "disagree": 0}, "mean_difference": -0.18, "mean_absolute_difference_as_percent_of_the_mean_size": 15.4, "mean_absolute_difference_in_changes_between_members_as_percent_of_their_mean_size": 20.0}, "CCSD(T) on a cluster against r²SCAN+rVV10": {"on_each_member's_sign": {"agree": 2, "disagree": 0}, "on_each_pair's_order": {"agree": 1, "disagree": 0}, "mean_difference": 0.745, "mean_absolute_difference_as_percent_of_the_mean_size": 63.7, "mean_absolute_difference_in_changes_between_members_as_percent_of_their_mean_size": 50.0}, "RPBE against r²SCAN+rVV10": {"on_each_member's_sign": {"agree": 2, "disagree": 0}, "on_each_pair's_order": {"agree": 1, "disagree": 0}, "mean_difference": 0.015, "mean_absolute_difference_as_percent_of_the_mean_size": 1.3, "mean_absolute_difference_in_changes_between_members_as_percent_of_their_mean_size": 10.0}, "ωB97M-V on a cluster against r²SCAN+rVV10": {"on_each_member's_sign": {"agree": 2, "disagree": 0}, "on_each_pair's_order": {"agree": 1, "disagree": 0}, "mean_difference": 0.445, "mean_absolute_difference_as_percent_of_the_mean_size": 38.0, "mean_absolute_difference_in_changes_between_members_as_percent_of_their_mean_size": 50.0}}}, {"quantity": "the adsorption energy, in eV", "methods_and_checks": ["Plane-wave PAW DFT on slabs in the DFT code, with no zero-point terms. A learned potential proposed the structures, r²SCAN+rVV10 converged them, and any other method is a single point on those. For five abstractions of H from silanes and germane by H or Br atoms in the gas, whose measured activation energies are 0.03 to 0.22 eV, r²SCAN+rVV10 and HSE06-D3(BJ) gave no barrier, and CCSD(T) on r²SCAN+rVV10's paths was 67% too low, so all missed our mark. The highest step of one atom's removal didn't predict the measured activation energies of eight whole etches of Si and SiO₂, and missed our mark. Three of those, all by halogens or their atoms, had a stage for which no path to a stable product was found, and the other five were off by 0.8 eV on average (about 80%). RPBE has no dispersion term, so can put a state that dispersion binds, as it does a large adsorbed molecule, far too high. The methods' agreement is therefore also counted without it. A value “on a cluster” is a hybrid's on the slab, corrected to the named method on a cluster that is cut from it, and so isn't independent of that hybrid's."], "members": [{"member": "1, (*O)₂SiF₂, bond to *O (a back bond)", "note": "Its own record lists a doubt.", "r²SCAN+rVV10": -0.24, "CCSD(T) on a cluster": -0.12, "HSE06-D3(BJ)": -0.17, "rev-vdW-DF2": -0.22, "RPBE": 0.13, "ωB97M-V on a cluster": -0.16}, {"member": "2, (*O)SiF₃, bond to *O (a back bond)", "note": "Its own record lists a doubt.", "r²SCAN+rVV10": -0.35, "CCSD(T) on a cluster": -0.16, "HSE06-D3(BJ)": -0.17, "rev-vdW-DF2": -0.33, "RPBE": 0.25, "ωB97M-V on a cluster": -0.18}], "agreement": {"margin": 0.03, "all methods but CCSD(T) on a cluster and RPBE and ωB97M-V on a cluster": {"on_each_member's_sign": {"agree": 2, "disagree": 0}, "on_each_pair's_order": {"agree": 0, "disagree": 0, "too_close_to_tell": 1}}, "all methods": {"on_each_member's_sign": {"agree": 0, "disagree": 2}, "on_each_pair's_order": {"agree": 0, "disagree": 1}}, "HSE06-D3(BJ) against r²SCAN+rVV10": {"on_each_member's_sign": {"agree": 2, "disagree": 0}, "on_each_pair's_order": {"agree": 0, "disagree": 0, "too_close_to_tell": 1}, "mean_difference": 0.125, "mean_absolute_difference_as_percent_of_the_mean_size": 42.4, "mean_absolute_difference_in_changes_between_members_as_percent_of_their_mean_size": 100.0}, "rev-vdW-DF2 against r²SCAN+rVV10": {"on_each_member's_sign": {"agree": 2, "disagree": 0}, "on_each_pair's_order": {"agree": 1, "disagree": 0}, "mean_difference": 0.02, "mean_absolute_difference_as_percent_of_the_mean_size": 6.8, "mean_absolute_difference_in_changes_between_members_as_percent_of_their_mean_size": 0.0}, "CCSD(T) on a cluster against r²SCAN+rVV10": {"on_each_member's_sign": {"agree": 2, "disagree": 0}, "on_each_pair's_order": {"agree": 1, "disagree": 0}, "mean_difference": 0.155, "mean_absolute_difference_as_percent_of_the_mean_size": 52.5, "mean_absolute_difference_in_changes_between_members_as_percent_of_their_mean_size": 63.6}, "RPBE against r²SCAN+rVV10": {"on_each_member's_sign": {"agree": 0, "disagree": 2}, "on_each_pair's_order": {"agree": 0, "disagree": 1}, "mean_difference": 0.485, "mean_absolute_difference_as_percent_of_the_mean_size": 164.4, "mean_absolute_difference_in_changes_between_members_as_percent_of_their_mean_size": 209.1}, "ωB97M-V on a cluster against r²SCAN+rVV10": {"on_each_member's_sign": {"agree": 2, "disagree": 0}, "on_each_pair's_order": {"agree": 0, "disagree": 0, "too_close_to_tell": 1}, "mean_difference": 0.125, "mean_absolute_difference_as_percent_of_the_mean_size": 42.4, "mean_absolute_difference_in_changes_between_members_as_percent_of_their_mean_size": 81.8}}}, {"quantity": "the reaction energy, in eV", "methods_and_checks": ["Plane-wave PAW DFT on slabs in the DFT code, with no zero-point terms. A learned potential proposed the structures, r²SCAN+rVV10 converged them, and any other method is a single point on those. For five abstractions of H from silanes and germane by H or Br atoms in the gas, whose measured activation energies are 0.03 to 0.22 eV, r²SCAN+rVV10 and HSE06-D3(BJ) gave no barrier, and CCSD(T) on r²SCAN+rVV10's paths was 67% too low, so all missed our mark. The highest step of one atom's removal didn't predict the measured activation energies of eight whole etches of Si and SiO₂, and missed our mark. Three of those, all by halogens or their atoms, had a stage for which no path to a stable product was found, and the other five were off by 0.8 eV on average (about 80%). RPBE has no dispersion term, so can put a state that dispersion binds, as it does a large adsorbed molecule, far too high. The methods' agreement is therefore also counted without it. A value “on a cluster” is a hybrid's on the slab, corrected to the named method on a cluster that is cut from it, and so isn't independent of that hybrid's."], "members": [{"member": "1, (*O)₂SiF₂, bond to *O (a back bond)", "note": "Its own record lists a doubt.", "r²SCAN+rVV10": 0.86, "CCSD(T) on a cluster": 1.24, "HSE06-D3(BJ)": 0.94, "rev-vdW-DF2": 0.86, "RPBE": 0.84, "ωB97M-V on a cluster": 1.03}, {"member": "2, (*O)SiF₃, bond to *O (a back bond)", "note": "Its own record lists a doubt.", "r²SCAN+rVV10": 1.24, "CCSD(T) on a cluster": 1.64, "HSE06-D3(BJ)": 1.35, "rev-vdW-DF2": 1.09, "RPBE": 0.56, "ωB97M-V on a cluster": 1.44}], "agreement": {"margin": 0.03, "all methods but CCSD(T) on a cluster and RPBE and ωB97M-V on a cluster": {"on_each_member's_sign": {"agree": 2, "disagree": 0}, "on_each_pair's_order": {"agree": 1, "disagree": 0}}, "all methods": {"on_each_member's_sign": {"agree": 2, "disagree": 0}, "on_each_pair's_order": {"agree": 0, "disagree": 1}}, "HSE06-D3(BJ) against r²SCAN+rVV10": {"on_each_member's_sign": {"agree": 2, "disagree": 0}, "on_each_pair's_order": {"agree": 1, "disagree": 0}, "mean_difference": 0.095, "mean_absolute_difference_as_percent_of_the_mean_size": 9.0, "mean_absolute_difference_in_changes_between_members_as_percent_of_their_mean_size": 7.9}, "rev-vdW-DF2 against r²SCAN+rVV10": {"on_each_member's_sign": {"agree": 2, "disagree": 0}, "on_each_pair's_order": {"agree": 1, "disagree": 0}, "mean_difference": -0.075, "mean_absolute_difference_as_percent_of_the_mean_size": 7.1, "mean_absolute_difference_in_changes_between_members_as_percent_of_their_mean_size": 39.5}, "CCSD(T) on a cluster against r²SCAN+rVV10": {"on_each_member's_sign": {"agree": 2, "disagree": 0}, "on_each_pair's_order": {"agree": 1, "disagree": 0}, "mean_difference": 0.39, "mean_absolute_difference_as_percent_of_the_mean_size": 37.1, "mean_absolute_difference_in_changes_between_members_as_percent_of_their_mean_size": 5.3}, "RPBE against r²SCAN+rVV10": {"on_each_member's_sign": {"agree": 2, "disagree": 0}, "on_each_pair's_order": {"agree": 0, "disagree": 1}, "mean_difference": -0.35, "mean_absolute_difference_as_percent_of_the_mean_size": 33.3, "mean_absolute_difference_in_changes_between_members_as_percent_of_their_mean_size": 173.7}, "ωB97M-V on a cluster against r²SCAN+rVV10": {"on_each_member's_sign": {"agree": 2, "disagree": 0}, "on_each_pair's_order": {"agree": 1, "disagree": 0}, "mean_difference": 0.185, "mean_absolute_difference_as_percent_of_the_mean_size": 17.6, "mean_absolute_difference_in_changes_between_members_as_percent_of_their_mean_size": 7.9}}}]}